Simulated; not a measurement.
{"stack_from_the_bottom_up": "Ir(111) | 4 atomic planes of rock-salt TaN(001) | Ir(111)", "subject": "The electrical resistance and the adhesion of a thin crystalline layer between two conductors, as at the floor of a via in a chip's wiring.", "series": ["Conductors on both sides of 4 atomic planes of rock-salt TaN(001) (what changes is the conductor, and with it the match of the lattices)", "Liners between two crystals of Ir(111) (what changes is the liner, which is one sheet, a film of about 1 nm, or a few such films)"], "method": {"structure": "Plane-wave PAW r²SCAN in our DFT code, at 0 K, with a smooth cutoff centred on 570 eV and no spin–orbit coupling. The slab has 230 atoms and 96 Å², with vacuum beyond it and a dipole correction. Its crystals share one plane lattice, at which each bulk was relaxed along the normal. Each lead's outer planes keep that bulk's spacing, and the upper ones move as one block. The rest was relaxed with 10 k-points in the plane and 0.2 eV of Gaussian smearing, without spin.", "search": "The learned potentials PET-MAD-XS and PET-MAD proposed forms, in 360 relaxations and short anneals. Those varied each crystal's translation and twin, and the number of each lead's atoms at its face (by whole formula units), which come from or go to its bulk. 2 of 2 independent searches ended within 0.01 J/m² of PET-MAD's lowest. r²SCAN relaxed 4 forms, and the lowest that kept both leads' crystals whole is given, whose start PET-MAD had put 0.01 J/m² over its own. The faces, their terminations and orientation, and the repeat were chosen, and not searched. The interfaces were kept sharp, so mixing and reaction weren't tried.", "resistance": "Landauer transmission at zero bias between two semi-infinite perfect crystals, from plane-wave PAW DFT in our DFT code, in r²SCAN, PBEsol and LAK (the meta-GGA of Lebeda, Aschebrock and Kümmel), all on one structure. The junction's potential comes from a slab of 380 atoms, with about 15 Å or more of each crystal, k-points that span 38 Å or more, a Gaussian smearing of 0.1 eV and no search for lower electronic states. Each crystal's potential comes from a bulk run of its own. The plane waves fade out smoothly around 570 eV in r²SCAN, 480 eV in PBEsol and 570 eV in LAK. The conductance per area, G, is averaged over the electrons' energies at 300 K, with the atoms at rest, and is summed over 52 inequivalent k-points in r²SCAN, on a fixed mesh of 10×10. With G₁ and G₂ the perfect crystals' ballistic conductances, the specific resistance is 1/G − (1/G₁ + 1/G₂)/2, a formula that takes the arriving electrons' directions to be randomised. 1 fΩ m² is 10⁻¹⁵ Ω m².", "adhesion": "The work of adhesion parts two materials. A bare lead is left with a perfect, pure face, for which any atoms come from or go to its bulk, and a film stays on its other side. The stack has the same layers from both ends, so only its upper side was parted. Each half keeps the stack's plane lattice, and was shaken and relaxed by r²SCAN, with no search for reconstructions. The energies are single points with 18 k-points and 0.15 eV of smearing, extrapolated to none, each with a search for lower electronic states, which tries other magnetic orders in r²SCAN only. PBEsol and RPBE use r²SCAN's structures, scaled evenly to their own mean volume of the two leads."}, "checks_and_errors": {"resistance": "This method missed its lab check. On sharp joins of 27 pairs of elemental metals, the main method differed from the resistances measured in cold, mostly sputtered multilayers by a factor of 1.8 on average, with 16 too high, and several off by over threefold. A magnet counted by a quarter of the sum of its two spins' resistances. Without the 4 pairs that mix most in those samples the mean factor was 1.6. Where two pairs' measurements differ by over 75%, it ordered them rightly 83% of the time. Through a layer of h-BN it was many orders of magnitude under the one measurement, whose transferred sheet may not have been in clean contact. We found no usable measurement for a conducting liner, a residue or a compound's join. As a second code, SIESTA with TBtrans repeated 88 of our smaller junctions in PBEsol, on the same structures and by the same formula. Of those, 53 had a liner or residue, and 81 were drawn at random. It gave no result on 2 more. It hadn't finished 2 more. Our DFT code's whole resistance differed from SIESTA's by a median 1.9%, and by at most 17%.", "adhesion": "Works of adhesion missed our lab check, on 12 similar pairs, nearly all with Cu. Clean cells at 0 K differed from the measurements, most of which were made hot, by 99% of their size on average (10 too high).", "our_tests_of_these_stacks": "In 12 stacks, longer leads with refined k-points moved the resistance by under 4%, but by 9% through graphene. In eight, denser k-points moved the work by under 1%. Relaxing 4 Å more of each lead moved the work by up to 3%, and the resistance by up to 4% in six joins and by 5, 9 and 21% through three crystalline films. In 11 such stacks drawn at random, a search of twice the effort from another seed found a form over 0.01 J/m² lower once, by 0.08 J/m². The match matters more: Mo(001) | TiN(001) | Mo(001) had about three times the resistance and twice the adhesion with Mo[100] along TiN[110], atom for atom, as with their cube axes aligned, at 8:9 cells.", "limits": "The film has no vacancies or grain boundaries, and its atoms are at rest, so it lacks a real film's own resistivity, and its resistance needn't rise with its thickness. A real liner is often amorphous, off its formula or oxidised. A small repeat has no widely spaced misfit dislocations, and fixes the crystals' orientation and strain."}, "layers_in_r²SCAN": {"lower Ir": {"crystal": "fcc", "surface_cells": 15, "principal_strains_in_the_plane_percent": [0.8, -0.5], "strain_along_the_normal_percent": -0.1}, "TaN": {"crystal": "rock salt", "surface_cells": 10, "principal_strains_in_the_plane_percent": [1.1, -1.5], "height_from_its_lowest_atom_to_its_highest_A": 7.59, "mean_and_largest_distance_of_an_atom_from_its_crystal's_site_A": [0.23, 0.57], "least_angle_between_its_closest_rows_of_metal_atoms_and_those_of_the_crystal_below_deg": 4}, "upper Ir": {"crystal": "fcc", "surface_cells": 15, "principal_strains_in_the_plane_percent": [0.8, -0.5], "strain_along_the_normal_percent": -0.1, "least_angle_between_its_closest_rows_of_metal_atoms_and_those_of_the_crystal_below_deg": 4, "orientation": "the lower lead's, turned by 180° about the normal"}, "atoms_added_to_the_lower_and_the_upper_lead's_perfect_face": [0, 0]}, "resistance": {"by_method": {"r²SCAN": {"specific_resistance_fOhm_m2": 6.84, "conductance_per_fOhm_m2": 0.1357, "perfect_crystal's_ballistic_conductance_per_fOhm_m2": 1.89, "percent_of_channels_reflected": 92.8, "change_in_the_resistance_on_every_other_k_point_percent": 1.7}, "PBEsol": {"specific_resistance_fOhm_m2": 5.88, "conductance_per_fOhm_m2": 0.1563, "perfect_crystal's_ballistic_conductance_per_fOhm_m2": 1.91, "percent_of_channels_reflected": 91.8, "change_in_the_resistance_on_every_other_k_point_percent": 2.7}, "LAK": {"specific_resistance_fOhm_m2": 7.57, "conductance_per_fOhm_m2": 0.1233, "perfect_crystal's_ballistic_conductance_per_fOhm_m2": 1.86, "percent_of_channels_reflected": 93.4, "change_in_the_resistance_on_every_other_k_point_percent": 0.8}, "PBEsol+SOC": {"no_result": "It ran out of memory."}}, "range_across_methods_as_percent_of_their_mean": 25.0, "what_it_adds_to_a_via_of_10_by_10_nm_in_r²SCAN_ohm": 68.4}, "adhesion": {"TaN | upper Ir": {"work_of_adhesion_J_m2": {"r²SCAN": 4.19, "PBEsol": 4.04, "RPBE": 3.28}, "work_functions_of_the_parted_faces_in_r²SCAN_eV": {"lower half": 2.77, "upper half": 5.56}}}, "with_copper_for_comparison": {"Cu(111) | 4 atomic planes of rock-salt TaN(001) | Cu(111)": {"specific_resistance_fOhm_m2": {"r²SCAN": 2.49, "PBEsol": 2.24, "LAK": 2.67}, "work_of_adhesion_J_m2": {"r²SCAN": 2.38, "PBEsol": 2.31, "RPBE": 1.22}}}, "bonds_and_charges_in_r²SCAN": {"lower Ir | TaN": {"spacing_of_the_two_first_layers_A": 2.57, "their_ranges_of_heights_A": [0.18, 0.64], "pairs_of_the_two_materials": {"Ir-N": {"shortest_A": 2.92}, "Ir-Ta": {"shortest_A": 2.38, "within_3.43_A": {"per_nm2": 30.1, "mean_A": 2.79}}}, "atoms_at_the_interface": {"lower Ir": {"Ir": {"atoms": 15, "mean_bader_charge_e": -0.36}}, "TaN": {"Ta": {"atoms": 10, "mean_bader_charge_e": 2.09}, "N": {"atoms": 10, "mean_bader_charge_e": -1.68}}}}, "TaN | upper Ir": {"spacing_of_the_two_first_layers_A": 2.57, "their_ranges_of_heights_A": [0.65, 0.2], "pairs_of_the_two_materials": {"N-Ir": {"shortest_A": 2.93}, "Ta-Ir": {"shortest_A": 2.38, "within_3.43_A": {"per_nm2": 30.1, "mean_A": 2.79}}}, "atoms_at_the_interface": {"TaN": {"Ta": {"atoms": 10, "mean_bader_charge_e": 2.09}, "N": {"atoms": 10, "mean_bader_charge_e": -1.68}}, "upper Ir": {"Ir": {"atoms": 15, "mean_bader_charge_e": -0.36}}}}, "the leads' deeper relaxed planes": {"lower Ir": {"Ir": {"atoms": 30, "mean_bader_charge_e": 0.0}}, "upper Ir": {"Ir": {"atoms": 30, "mean_bader_charge_e": 0.0}}}, "net_bader_charge_e_per_nm2": {"lower Ir": -5.7, "TaN": 11.3, "upper Ir": -5.7}}, "structure": {"about": "The relaxed slab. Its first 30 atoms and its next 30 are perfect crystal, which the lower and the upper lead continue.", "cell_A": [[9.8122, 0.0, 0.0], [0.2514, 9.8073, 0.0], [0.0, 0.0, 43.0]], "atoms_A": [["Ir", 8.21, 6.088, 8.719], ["Ir", 8.931, 8.704, 8.719], ["Ir", 9.401, 1.512, 8.719], ["Ir", 0.31, 4.127, 8.719], ["Ir", 1.031, 6.742, 8.719], ["Ir", 1.752, 9.357, 8.719], ["Ir", 2.222, 2.165, 8.719], ["Ir", 2.943, 4.781, 8.719], ["Ir", 3.664, 7.396, 8.719], ["Ir", 4.134, 0.204, 8.719], ["Ir", 4.855, 2.819, 8.719], ["Ir", 5.576, 5.435, 8.719], ["Ir", 6.298, 8.05, 8.719], ["Ir", 6.767, 0.858, 8.719], ["Ir", 7.489, 3.473, 8.719], ["Ir", 7.809, 7.61, 6.5], ["Ir", 8.279, 0.418, 6.5], ["Ir", 9.0, 3.034, 6.5], ["Ir", 9.721, 5.649, 6.5], ["Ir", 0.63, 8.264, 6.5], ["Ir", 1.1, 1.072, 6.5], ["Ir", 1.821, 3.688, 6.5], ["Ir", 2.543, 6.303, 6.5], ["Ir", 3.264, 8.918, 6.5], ["Ir", 3.734, 1.726, 6.5], ["Ir", 4.455, 4.341, 6.5], ["Ir", 5.176, 6.957, 6.5], ["Ir", 5.897, 9.572, 6.5], ["Ir", 6.367, 2.38, 6.5], ["Ir", 7.088, 4.995, 6.5], ["Ir", 4.282, 7.12, 34.128], ["Ir", 3.561, 4.504, 34.128], ["Ir", 2.839, 1.889, 34.128], ["Ir", 2.37, 9.081, 34.128], ["Ir", 1.648, 6.466, 34.128], ["Ir", 0.927, 3.851, 34.128], ["Ir", 0.206, 1.235, 34.128], ["Ir", 9.548, 8.427, 34.128], ["Ir", 8.827, 5.812, 34.128], ["Ir", 8.106, 3.197, 34.128], ["Ir", 7.385, 0.582, 34.128], ["Ir", 6.915, 7.774, 34.128], ["Ir", 6.194, 5.158, 34.128], ["Ir", 5.473, 2.543, 34.128], ["Ir", 5.003, 9.735, 34.128], ["Ir", 3.881, 8.642, 36.347], ["Ir", 3.16, 6.027, 36.347], ["Ir", 2.439, 3.411, 36.347], ["Ir", 1.718, 0.796, 36.347], ["Ir", 1.248, 7.988, 36.347], ["Ir", 0.527, 5.373, 36.347], ["Ir", 9.618, 2.757, 36.347], ["Ir", 8.897, 0.142, 36.347], ["Ir", 8.427, 7.334, 36.347], ["Ir", 7.706, 4.719, 36.347], ["Ir", 6.984, 2.104, 36.347], ["Ir", 6.515, 9.296, 36.347], ["Ir", 5.793, 6.68, 36.347], ["Ir", 5.072, 4.065, 36.347], ["Ir", 4.351, 1.45, 36.347], ["Ir", 9.421, 1.572, 15.459], ["Ir", 0.284, 4.186, 15.392], ["Ir", 1.025, 6.802, 15.387], ["Ir", 1.774, 9.42, 15.386], ["Ir", 2.264, 2.207, 15.295], ["Ir", 2.938, 4.799, 15.47], ["Ir", 3.642, 7.39, 15.291], ["Ir", 4.159, 0.164, 15.39], ["Ir", 4.922, 2.768, 15.408], ["Ir", 5.659, 5.381, 15.411], ["Ir", 6.272, 7.983, 15.454], ["Ir", 6.737, 0.815, 15.409], ["Ir", 7.482, 3.464, 15.407], ["Ir", 8.223, 6.12, 15.404], ["Ir", 8.958, 8.752, 15.404], ["Ir", 9.021, 3.034, 13.137], ["Ir", 9.746, 5.656, 13.118], ["Ir", 0.649, 8.285, 13.112], ["Ir", 1.12, 1.095, 13.112], ["Ir", 1.824, 3.714, 13.116], ["Ir", 2.536, 6.3, 13.108], ["Ir", 3.267, 8.917, 13.105], ["Ir", 3.75, 1.723, 13.106], ["Ir", 4.46, 4.342, 13.138], ["Ir", 5.183, 6.96, 13.127], ["Ir", 5.911, 9.579, 13.137], ["Ir", 6.382, 2.388, 13.142], ["Ir", 7.1, 5.009, 13.148], ["Ir", 7.829, 7.626, 13.153], ["Ir", 8.309, 0.429, 13.152], ["Ir", 8.603, 4.565, 10.937], ["Ir", 9.326, 7.185, 10.928], ["Ir", 9.797, -0.007, 10.913], ["Ir", 0.707, 2.609, 10.902], ["Ir", 1.425, 5.221, 10.887], ["Ir", 2.153, 7.834, 10.896], ["Ir", 2.626, 0.646, 10.902], ["Ir", 3.351, 3.261, 10.911], ["Ir", 4.073, 5.877, 10.914], ["Ir", 4.793, 8.495, 10.91], ["Ir", 5.265, 1.302, 10.908], ["Ir", 5.98, 3.917, 10.917], ["Ir", 6.698, 6.527, 10.917], ["Ir", 7.416, 9.142, 10.928], ["Ir", 7.884, 1.949, 10.935], ["Ta", 1.797, 1.651, 17.66], ["Ta", 4.965, 1.05, 17.666], ["Ta", 8.059, 9.721, 17.648], ["Ta", 1.052, 8.527, 17.669], ["Ta", 4.207, 7.922, 17.65], ["Ta", 7.003, 6.746, 17.677], ["Ta", 9.881, 5.708, 17.636], ["Ta", 3.031, 4.792, 17.846], ["Ta", 5.963, 3.878, 17.662], ["Ta", 8.828, 2.865, 17.661], ["N", 3.154, 9.714, 18.261], ["N", 6.113, 8.821, 18.248], ["N", 8.945, 7.687, 18.25], ["N", 2.083, 6.723, 18.248], ["N", 4.996, 5.84, 18.249], ["N", 7.933, 4.805, 18.251], ["N", 1.04, 3.738, 18.228], ["N", 3.966, 2.868, 18.267], ["N", 6.902, 1.899, 18.247], ["N", 9.741, 0.771, 18.277], ["Ta", 3.191, 9.728, 20.368], ["Ta", 5.971, 8.718, 20.358], ["Ta", 8.979, 7.672, 20.397], ["Ta", 2.17, 6.817, 20.372], ["Ta", 5.039, 5.797, 20.393], ["Ta", 7.936, 4.797, 20.372], ["Ta", 0.887, 3.78, 20.353], ["Ta", 3.976, 2.827, 20.406], ["Ta", 6.893, 1.887, 20.382], ["Ta", 9.798, 0.835, 20.415], ["N", 4.083, 7.741, 20.055], ["N", 6.997, 6.785, 20.101], ["N", 0.148, 5.772, 20.103], ["N", 2.973, 4.774, 20.252], ["N", 5.94, 3.844, 20.077], ["N", 8.831, 2.793, 20.061], ["N", 1.979, 1.879, 20.164], ["N", 4.922, 0.896, 20.101], ["N", 8.018, 9.668, 20.216], ["N", 1.165, 8.71, 20.114], ["Ta", 4.048, 7.772, 22.434], ["Ta", 6.949, 6.727, 22.47], ["Ta", 9.855, 5.771, 22.442], ["Ta", 3.142, 4.826, 22.491], ["Ta", 5.903, 3.817, 22.476], ["Ta", 8.797, 2.809, 22.458], ["Ta", 1.85, 1.781, 22.472], ["Ta", 4.866, 0.94, 22.448], ["Ta", 8.121, 9.7, 22.491], ["Ta", 1.08, 8.677, 22.479], ["N", 5.01, 5.818, 22.787], ["N", 7.895, 4.764, 22.771], ["N", 1.053, 3.829, 22.596], ["N", 3.875, 2.836, 22.745], ["N", 6.841, 1.827, 22.756], ["N", 9.752, 0.861, 22.794], ["N", 3.112, 9.7, 22.734], ["N", 6.075, 8.752, 22.635], ["N", 8.913, 7.708, 22.741], ["N", 2.047, 6.724, 22.679], ["Ta", 5.005, 5.781, 25.179], ["Ta", 7.857, 4.737, 25.205], ["Ta", 0.963, 3.789, 24.999], ["Ta", 3.943, 2.905, 25.194], ["Ta", 6.831, 1.9, 25.18], ["Ta", 9.633, 0.641, 25.223], ["Ta", 2.975, 0.062, 25.157], ["Ta", 6.051, 8.754, 25.201], ["Ta", 8.875, 7.539, 25.204], ["Ta", 2.222, 6.918, 25.168], ["N", 5.898, 3.824, 24.598], ["N", 8.84, 2.772, 24.602], ["N", 1.932, 1.862, 24.603], ["N", 4.895, 0.937, 24.597], ["N", 7.99, 9.6, 24.603], ["N", 1.105, 8.66, 24.585], ["N", 4.105, 7.843, 24.57], ["N", 6.94, 6.726, 24.603], ["N", 9.862, 5.72, 24.578], ["N", 2.984, 4.872, 24.618], ["Ir", 5.469, 2.527, 27.438], ["Ir", 4.973, 9.686, 27.433], ["Ir", 4.259, 7.049, 27.386], ["Ir", 3.645, 4.448, 27.438], ["Ir", 2.909, 1.839, 27.443], ["Ir", 2.385, 9.055, 27.433], ["Ir", 1.623, 6.471, 27.535], ["Ir", 0.927, 3.875, 27.373], ["Ir", 0.246, 1.289, 27.574], ["Ir", 9.567, 8.494, 27.482], ["Ir", 8.823, 5.869, 27.46], ["Ir", 8.082, 3.25, 27.457], ["Ir", 7.407, 0.637, 27.397], ["Ir", 6.944, 7.815, 27.451], ["Ir", 6.211, 5.183, 27.449], ["Ir", 5.084, 4.078, 29.698], ["Ir", 4.367, 1.456, 29.703], ["Ir", 3.893, 8.647, 29.707], ["Ir", 3.165, 6.032, 29.713], ["Ir", 2.445, 3.411, 29.708], ["Ir", 1.735, 0.792, 29.741], ["Ir", 1.252, 7.989, 29.739], ["Ir", 0.521, 5.374, 29.734], ["Ir", 9.619, 2.791, 29.738], ["Ir", 8.915, 0.167, 29.745], ["Ir", 8.444, 7.353, 29.739], ["Ir", 7.73, 4.725, 29.733], ["Ir", 7.006, 2.103, 29.713], ["Ir", 6.542, 9.304, 29.698], ["Ir", 5.811, 6.695, 29.698], ["Ir", 4.681, 5.597, 31.928], ["Ir", 3.963, 2.986, 31.93], ["Ir", 3.249, 0.372, 31.937], ["Ir", 2.777, 7.564, 31.934], ["Ir", 2.057, 4.947, 31.93], ["Ir", 1.337, 2.331, 31.936], ["Ir", 0.862, 9.522, 31.947], ["Ir", 9.95, 6.903, 31.952], ["Ir", 9.221, 4.292, 31.961], ["Ir", 8.503, 1.68, 31.947], ["Ir", 8.032, 8.87, 31.935], ["Ir", 7.31, 6.254, 31.921], ["Ir", 6.585, 3.634, 31.911], ["Ir", 5.866, 1.018, 31.913], ["Ir", 5.398, 8.212, 31.92]]}, "run_times": ["r²SCAN relaxation of a bulk crystal, in our DFT code (1 atoms): 6 s on 8 vCPUs (AMD EPYC).", "r²SCAN relaxation of a bulk crystal, in our DFT code (2 atoms): 13 s on 16 vCPUs (AMD EPYC).", "r²SCAN relaxation of the bulk crystals on their common plane lattice, in our DFT code (2 atoms): 118 s on 16 vCPUs (AMD EPYC).", "search for the stack's forms with the learned potentials PET-MAD-XS and PET-MAD, 2 runs (230 atoms): 1,492 to 1,993 s each on 16 vCPUs (AMD EPYC, Intel Xeon).", "r²SCAN relaxation of the stack, in our DFT code, 4 runs (229 to 230 atoms): 135 to 184 s each on one H200.", "r²SCAN single point of a strained bulk crystal, in our DFT code (1 atoms): 73 s on 16 vCPUs (AMD EPYC).", "r²SCAN single point, in our DFT code, 3 runs (75 to 230 atoms): 55 to 211 s each on one H200.", "r²SCAN relaxation of one of the parted halves, in our DFT code, 2 runs (75 to 155 atoms): 14 to 61 s each on one H200.", "PBEsol relaxation of a bulk crystal, in our DFT code (1 atoms): 5 s on 8 vCPUs (AMD EPYC).", "PBEsol single point, in our DFT code, 3 runs (75 to 230 atoms): 30 to 120 s each on one H200.", "RPBE relaxation of a bulk crystal, in our DFT code (1 atoms): 5 s on 8 vCPUs (AMD EPYC).", "RPBE single point, in our DFT code, 3 runs (75 to 230 atoms): 31 to 113 s each on one H200.", "r²SCAN transmission in our DFT code (380 atoms): 260 s on one H200.", "PBEsol transmission in our DFT code (380 atoms): 210 s on one H200.", "LAK transmission in our DFT code (380 atoms): 272 s on one H200.", "transmission in our DFT code, with no result as it ran out of memory: 42 s on one H200.", "PBEsol+SOC transmission in our DFT code, in which at least one calculation stopped for want of memory, 2 runs: 4 to 5 s each on 32 vCPUs (AMD EPYC, Intel Xeon)."]}